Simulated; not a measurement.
{"title": "The residual resistivity of amorphous W5Si3", "composition, at.%": {"W": 62.5, "Si": 37.5}, "the perfect crystal": "W5Si3 (W5Si3 type), I4/mcm (140)", "series": ["The residual resistivity of amorphous W–Si", "The residual resistivity of W5Si3 (W5Si3 type) as it loses its order", "The residual resistivity of amorphous silicides"], "method": "The Kubo–Greenwood formula, summed by our own script on the levels and velocities of plane-wave PAW DFT in VASP 6.6.1, in r²SCAN, PBEsol and LDA, all on structures that PBEsol relaxed at 400 eV on 2×2×2 k-points. Each method has one self-consistent run on each cell, on 8 other inequivalent k-points, at 400 eV, with a Gaussian smearing of 0.1 eV and the PBE PAW datasets Si and W. The runs have no spin, and no moments were tried. A periodic cell conducts perfectly by itself, so each one's conductivity, as a mean over directions, was summed with an added scattering rate η of 0.1 to 0.5 eV (a Lorentzian's half width), and fitted to 1/(ρ + aη) + cη. The result is the cells' mean ρ, and the extrapolation is our own. The atoms are at rest, so it leaves out phonons, as well as grain boundaries, surfaces, spin–orbit coupling and localisation beyond the cell.", "structures found by": "Three glasses of 144 atoms in a cube were quenched on the learned potential PET-MAD-XS, which has no spin, with every mass set to 40 u. Each random packing was held at 4200 K for 4 ps, cooled to 1260 K at a fixed volume, in 20 ps, and then further at zero pressure. The learned potential PET-MAD relaxed its atoms, and PBEsol then relaxed those and its volume. That is a far faster quench than any real one, and a deposited film may be less dense, differently ordered, partly crystalline or of several phases.", "our tests": "We haven't tested the size of the glass's cell, or the speed of its quench.", "lab check": "This method missed its lab check on glasses. r²SCAN (or PBEsol, for one with moments) was off by a factor of 1.5 on average, where our limit for passing is 1.35, against the measured resistivities of 14 amorphous alloys of transition metals with Si, Al or N. It was too low for 12 of them, and sevenfold too low for the richest in Si. It also put two of Ti with Si in the wrong order, among three pairs that differ only in composition. All were of two elements, only one had N, and none had Cu, Ru, Rh, Ir, B, C, O or two transition metals.", "results": {"r²SCAN": {"the residual resistivity, in µΩ·cm": 172, "the same from each cell alone, µΩ·cm": [165, 172, 180], "the same from η of 0.2 to 0.6 eV, µΩ·cm": 172, "states at the Fermi level, per eV and atom": 0.51, "the perfect crystal's states there": 0.45, "energy over the perfect crystal, eV per atom": 0.308}, "PBEsol": {"the residual resistivity, in µΩ·cm": 165, "the same from each cell alone, µΩ·cm": [158, 165, 173], "the same from η of 0.2 to 0.6 eV, µΩ·cm": 165, "states at the Fermi level, per eV and atom": 0.55, "the perfect crystal's states there": 0.5, "energy over the perfect crystal, eV per atom": 0.293}, "LDA": {"the residual resistivity, in µΩ·cm": 164, "the same from each cell alone, µΩ·cm": [157, 164, 171], "the same from η of 0.2 to 0.6 eV, µΩ·cm": 163, "states at the Fermi level, per eV and atom": 0.56, "the perfect crystal's states there": 0.5, "energy over the perfect crystal, eV per atom": 0.293}}, "the methods' range, as % of their mean": 5, "each element's rough share of the states at the Fermi level within the atoms' spheres, in r²SCAN, %": {"W": 95, "Si": 5}, "the relaxed cells, in PBEsol": {"density, g/cm³": 14.1, "the perfect crystal's density, g/cm³": 14.8, "swelling over the perfect crystal with as many atoms, % by volume (unsure by 0.5 points or more)": 4.7, "shortest and typical distance from an atom of the first element to the nearest of the second, Å": {"Si–Si": [2.28, 2.54], "Si–W": [2.35, 2.48], "W–W": [2.46, 2.66]}}, "the first cell": {"vectors, Å": [[12.858, 0.0, 0.0], [0.0, 12.858, 0.0], [0.0, 0.0, 12.858]], "atoms, Å": [["Si", 9.74, 9.17, 3.84], ["Si", 11.16, 4.24, 10.61], ["Si", 7.74, 8.39, 1.5], ["Si", 10.58, 6.81, 8.24], ["Si", 5.67, 7.87, 6.27], ["Si", 5.56, 4.88, 3.59], ["Si", 1.34, 8.65, 6.78], ["Si", 2.45, 12.56, 6.4], ["Si", 4.69, 7.92, 11.89], ["Si", 7.25, 3.92, 10.8], ["Si", 9.09, 10.61, 11.83], ["Si", 9.97, 3.06, 6.43], ["Si", 3.63, 11.9, 1.99], ["Si", 7.03, 1.19, 7.38], ["Si", 0.37, 1.8, 0.81], ["Si", 9.6, 2.69, 1.88], ["Si", 9.15, 9.36, 7.89], ["Si", 3.6, 1.38, 8.7], ["Si", 8.46, 0.57, 9.44], ["Si", 10.88, 4.76, 2.51], ["Si", 2.19, 5.6, 0.2], ["Si", 2.74, 8.77, 0.21], ["Si", 12.1, 8.96, 5.43], ["Si", 2.33, 1.13, 2.55], ["Si", 12.45, 7.79, 10.22], ["Si", 3.75, 10.9, 12.59], ["Si", 6.45, 8.6, 9.54], ["Si", 2.37, 5.05, 10.34], ["Si", 1.72, 11.28, 3.92], ["Si", 4.41, 6.65, 9.77], ["Si", 7.32, 2.29, 0.04], ["Si", 0.99, 3.57, 12.19], ["Si", 10.59, 6.57, 11.37], ["Si", 5.75, 11.0, 5.31], ["Si", 0.99, 3.31, 4.29], ["Si", 1.79, 11.09, 11.0], ["Si", 10.21, 12.3, 2.36], ["Si", 7.85, 6.92, 4.98], ["Si", 4.45, 5.69, 7.58], ["Si", 11.97, 1.75, 11.14], ["Si", 3.55, 7.96, 2.35], ["Si", 5.75, 12.08, 9.09], ["Si", 4.73, 1.85, 12.61], ["Si", 6.22, 11.21, 11.31], ["Si", 6.9, 4.97, 8.36], ["Si", 3.37, 3.2, 3.33], ["Si", 10.18, 11.68, 8.44], ["Si", 9.11, 4.28, 12.73], ["Si", 11.98, 8.79, 1.72], ["Si", 7.03, 9.69, 3.38], ["Si", 7.68, 5.27, 1.83], ["Si", 2.23, 6.22, 6.79], ["Si", 5.36, 4.09, 1.26], ["Si", 11.81, 12.75, 7.02], ["W", 10.35, 10.63, 6.1], ["W", 7.04, 8.94, 11.92], ["W", 9.16, 8.25, 10.16], ["W", 10.1, 7.45, 5.76], ["W", 11.77, 8.98, 8.02], ["W", 11.87, 10.48, 3.46], ["W", 5.88, 7.53, 3.56], ["W", 12.09, 2.13, 5.87], ["W", 5.54, 9.94, 7.68], ["W", 10.65, 0.88, 0.4], ["W", 4.07, 10.02, 3.58], ["W", 12.73, 11.79, 9.14], ["W", 3.07, 2.63, 11.01], ["W", 7.16, 2.98, 2.78], ["W", 11.37, 6.52, 0.89], ["W", 2.31, 7.48, 10.96], ["W", 6.2, 5.33, 5.91], ["W", 9.49, 1.73, 4.18], ["W", 4.14, 9.89, 10.17], ["W", 3.58, 7.44, 4.98], ["W", 9.34, 2.44, 11.08], ["W", 1.38, 10.5, 1.45], ["W", 12.64, 6.69, 6.28], ["W", 2.92, 2.13, 6.1], ["W", 11.44, 4.62, 4.91], ["W", 8.67, 11.55, 4.17], ["W", 5.24, 2.49, 4.86], ["W", 4.93, 0.06, 6.84], ["W", 9.38, 0.62, 6.53], ["W", 1.05, 0.72, 4.61], ["W", 2.5, 0.33, 0.19], ["W", 3.48, 8.18, 7.98], ["W", 4.35, 5.31, 12.1], ["W", 8.99, 5.26, 6.78], ["W", 11.42, 3.51, 0.28], ["W", 7.8, 9.32, 5.75], ["W", 5.63, 12.5, 0.37], ["W", 1.39, 8.75, 4.01], ["W", 11.92, 2.25, 2.98], ["W", 3.94, 12.85, 4.35], ["W", 0.07, 5.8, 11.7], ["W", 11.38, 12.71, 4.59], ["W", 3.48, 5.54, 2.4], ["W", 8.15, 0.08, 12.05], ["W", 7.74, 7.31, 7.77], ["W", 1.19, 7.35, 1.61], ["W", 2.92, 3.13, 0.92], ["W", 5.33, 3.04, 7.46], ["W", 6.18, 1.63, 10.59], ["W", 11.2, 10.84, 0.59], ["W", 7.64, 11.59, 7.11], ["W", 8.05, 10.88, 1.22], ["W", 6.04, 11.83, 2.87], ["W", 10.97, 1.59, 8.71], ["W", 6.94, 0.58, 4.68], ["W", 0.72, 4.16, 6.67], ["W", 7.95, 0.62, 1.92], ["W", 1.42, 5.84, 4.24], ["W", 0.26, 9.05, 12.28], ["W", 8.47, 2.9, 8.5], ["W", 1.45, 0.74, 10.3], ["W", 10.47, 12.57, 10.79], ["W", 0.03, 12.65, 2.18], ["W", 0.53, 11.0, 6.27], ["W", 9.38, 6.93, 2.69], ["W", 0.71, 6.16, 8.74], ["W", 1.35, 9.38, 9.3], ["W", 8.39, 6.57, 12.61], ["W", 3.54, 4.55, 5.39], ["W", 11.31, 10.0, 10.61], ["W", 0.58, 4.59, 2.02], ["W", 5.05, 1.45, 2.29], ["W", 9.92, 8.61, 0.11], ["W", 11.32, 4.35, 8.07], ["W", 7.62, 3.01, 5.74], ["W", 3.31, 10.23, 6.01], ["W", 8.04, 10.93, 9.65], ["W", 5.36, 9.56, 1.21], ["W", 2.97, 11.52, 8.59], ["W", 4.03, 12.72, 10.85], ["W", 2.75, 3.81, 8.19], ["W", 9.1, 5.34, 9.74], ["W", 0.0, 12.33, 12.16], ["W", 5.88, 6.71, 0.84], ["W", 0.97, 1.3, 7.81], ["W", 11.99, 7.03, 3.61], ["W", 4.92, 4.07, 9.8], ["W", 0.47, 3.39, 9.62], ["W", 6.7, 6.36, 10.6], ["W", 8.87, 4.75, 4.15]]}, "run_times": ["melting and quenching, on the learned potential PET-MAD-XS, 3 runs (144 atoms): 685 to 857 s each on 4 vCPUs (Intel Xeon).", "relaxations with the learned potential PET-MAD, and not DFT, 4 runs (144 to 192 atoms): 21 to 36 s each on 4 vCPUs (Intel Xeon).", "PBEsol relaxation, in VASP, 6 runs (144 to 192 atoms): 233 to 1,994 s each on 32 vCPUs (AMD EPYC, Intel Xeon).", "r²SCAN single point with optical matrix elements, in VASP, 6 runs (144 to 192 atoms): 725 to 2,710 s each on 32 vCPUs (AMD EPYC, Intel Xeon).", "PBEsol single point with optical matrix elements, in VASP, 6 runs (144 to 192 atoms): 497 to 2,675 s each on 32 vCPUs (AMD EPYC, Intel Xeon).", "LDA single point with optical matrix elements, in VASP, 6 runs (144 to 192 atoms): 565 to 1,524 s each on 32 vCPUs (AMD EPYC, Intel Xeon)."]}